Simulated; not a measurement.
{"formula": "Na3Gd(CO3)3", "space_group": "Ama2", "property": "piezoelectric response", "method": {"name": "r²SCAN, from the Berry phases and stresses of strained cells, the Born charges and the vibrations at Γ, at 0 K, with those charges from Berry phases, and with the electronic permittivity in HSE06, in its magnetic order", "program": "dft", "known_error": "In our tests of r²SCAN on three crystals like wurtzite, d₃₃ was 2 to 20% from the measured one, and a soft crystal's coefficients, or those whose electrons' and atoms' parts largely cancel, can be much further off; none of those tests was on a magnet."}, "notes": ["Perturbation theory here doesn't take r²SCAN with spin, so the electronic permittivity, on which k² and g rest in part, is HSE06's. In our tests HSE06's electronic permittivity was 5% below the measured one in MnO, and 7 to 25% below PBEsol+U's in four oxides.", "The coefficients are the independent ones of one domain, in Voigt's notation, with x along a and y in the plane of a and b. e is for a held strain, and d for a free crystal. Both change sign in the inverted crystal.", "The remaining notes are on the crystal's structure and ground state.", "The gap in r²SCAN is typically 20 to 30% too narrow, by our tests.", "r²SCAN can choose the wrong magnetic order, or give one to a crystal that really has none."], "caution": "The crystal's structure or ground state is in some doubt; see the notes after the results.", "values": {"largest_longitudinal_e_C_per_m2": 0.24, "largest_longitudinal_d_pC_per_N": 3.5, "largest_shear_d_pC_per_N": 6.2, "size_of_hydrostatic_d_pC_per_N": 0.5, "largest_longitudinal_g_mV_m_per_N": 56.5, "largest_thickness_coupling_k2_percent": 0.8, "largest_shear_thickness_coupling_k2_percent": 2.5, "largest_clamped_film_e31f_C_per_m2": 0.28, "largest_harvesting_figure_GPa": 1.3, "e_C_per_m2": {"e15": -0.09, "e24": -0.21, "e31": -0.16, "e32": -0.23, "e33": 0.09}, "d_pC_per_N": {"d15": -3.2, "d24": -6.2, "d31": -1.6, "d32": -2.4, "d33": 3.5}, "elastic_constants_GPa": {"C11": 149, "C12": 38.7, "C13": 49.1, "C22": 139, "C23": 47.5, "C33": 80.1, "C44": 34.5, "C55": 29.2, "C66": 28.4}}, "structure": {"cell": {"a": 9.917, "b": 10.948, "c": 7.088}, "sites": [["Na", "4a", 0, 0, 0], ["Na", "4b", 0.25, 0.0181, 0.3167], ["Na", "4b", 0.25, 0.2955, 0.4301], ["Gd", "4b", 0.25, 0.2279, 0.9291], ["C", "4b", 0.25, 0.0122, 0.702], ["C", "8c", 0.0013, 0.2947, 0.7563], ["O", "4b", 0.25, 0.0097, 0.8864], ["O", "4b", 0.25, 0.1169, 0.6215], ["O", "4b", 0.25, 0.4128, 0.108], ["O", "8c", 0.0119, 0.1935, 0.8447], ["O", "8c", 0.1093, 0.3589, 0.7303], ["O", "8c", 0.1134, 0.1662, 0.1982]], "relaxed_in": "r²SCAN", "starting_structure": "a measured one from the Crystallography Open Database"}, "ground_state": {"method": "r²SCAN", "program": "dft", "energy_above_hull_meV_per_atom": 0, "magnetic_order": "ferromagnetic", "kind_of_order_is_decided_in_this_method": false}, "notes_on_the_results": {"notes": ["The longitudinal e is largest in size along (x, y, z) = (0.00, 0.84, 0.54), at −0.24 C/m². Of that, +0.02 comes from the electrons with the atoms held, and −0.26 from the atoms' shifts.", "A plate's most nearly longitudinal thickness vibration has a coupling k² of up to 0.8%, with the plate's normal along (x, y, z) = (0.00, 0.80, 0.59). Along it, the static permittivity with the cell held is 6.3, and the stiffness against stretching is 121 GPa. A shear thickness vibration's k² is up to 2.5%, with the normal along b. Its motion is along (x, y, z) = (0.00, 0.00, 1.00), with an e of 0.21 C/m² in size and a stiffness at zero field of 34.5 GPa. The static permittivity along that normal is 6.0.", "In a film that its substrate holds in the plane, the transverse coefficient e₃₁,f, which is the charge on its faces for a stretch in the plane, is up to 0.28 C/m² in size, with the film's normal along c. With that normal, e₃₁,f is −0.28 C/m² for a stretch along (x, y, z) = (0.00, 1.00, 0.00), against −0.22 for one across that. Of the −0.28, +0.14 comes from the electrons with the atoms held, and −0.42 from the atoms' shifts. The harvesting figure e₃₁,f²/ε is up to 1.3 GPa, with the normal along c, where the film's relative permittivity is 6.9.", "In size, the largest longitudinal d is 3.5 pC/N, along c. The largest voltage coefficient g of a plate with electrodes on its faces, which is d over the free crystal's permittivity, both along its normal, is 56.5 mV m/N, along c. The largest shear coefficient of any cut is 6.2 pC/N in size, with the field along b, and the shear in a plane that contains the field. The hydrostatic coefficient, which is the polarisation that an equal pressure on all sides gives, is 0.5 pC/N in size. For a field along the polar axis, in whichever sense gives the larger result, the least of the three principal strain coefficients is −2.4 pC/N.", "For comparison, the crystal was relaxed again and calculated wholly in PBEsol. Its volume there is 0.1% larger. Its gap on the k-mesh is then 3.01 eV. That gives a largest longitudinal e of 0.29 C/m² and d of 3.7 pC/N. That relaxation, and any run in PBEsol with phonons or Berry phases, count in this record's times, but not in its values.", "The remaining notes are on the crystal's structure and ground state.", "The magnetic order is undecided, since the lowest states are too close to rank with confidence.", "The gap depends on the order: in r²SCAN and on the same k-points, another state, with opposed spins and no net moment, has a gap that is 0.06 eV wider."]}, "run_times": {"this_property": ["r²SCAN finite-difference Γ-point phonons with their ground state (32 atoms, 32 k-points, spin-polarised): 8.1 min on 16 vCPUs (AMD EPYC).", "r²SCAN single point with Berry-phase polarisation, 63 runs (32 atoms, 48 k-points, spin-polarised): 11 s to 2.0 min each on 16 vCPUs, summing to 37 min.", "HSE06 single point (32 atoms, 8 k-points, spin-polarised): 75 s on 16 vCPUs (Intel Xeon).", "HSE06 DFPT permittivity and Born charges with their ground state (32 atoms, 8 k-points, further k-points of its own for the field's response, spin-polarised): 5.1 min on 32 vCPUs (Intel Xeon).", "PBEsol single point (32 atoms, 32 k-points, spin-polarised): 30 s on 4 vCPUs (AMD EPYC).", "PBEsol single point (32 atoms, 108 k-points, spin-polarised): 26 s on 16 vCPUs (AMD EPYC).", "PBEsol relaxation (32 atoms, 32 k-points, spin-polarised, 5 steps): 18 s on 16 vCPUs (AMD EPYC).", "PBEsol single point with band energies, 2 runs (32 atoms, 108 k-points, spin-polarised): 26 s (bands at 9 k-points) and 37 s (bands at 54 k-points) on 16 vCPUs (AMD EPYC).", "PBEsol DFPT Γ-point phonons, permittivity and Born charges with their ground state (32 atoms, 32 k-points, further k-points of its own for the field's response, spin-polarised): 4.0 min on 16 vCPUs (Intel Xeon).", "PBEsol single point with Berry-phase polarisation (32 atoms, 48 k-points, spin-polarised): 57 s on 4 vCPUs (Intel Xeon).", "PBEsol single point with Berry-phase polarisation, 6 runs (32 atoms, 48 k-points, spin-polarised): 10 to 31 s each on 16 vCPUs, summing to 2.0 min.", "Together these used 17 vCPU-hours."]}}